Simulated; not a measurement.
{"formula": "V2MoCr", "space_group": "P4/mmm", "property": "optical response and colour of a metal", "method": {"name": "r²SCAN", "program": "dft", "known_error": "In our tests on 21 metals, its reflectance near 633 nm missed the measured one by 4 percentage points in the median, but by 19 to 28 in copper, TiN and AuAl₂, and in an earlier test by 38 in VN."}, "notes": ["The spectrum is that of independent particles, without local fields or spin–orbit coupling. The free electrons' damping isn't calculated, but taken as 0.1 eV. The transitions between bands are smeared by 0.1 eV, and their lifetimes, which would smooth peaks and dips, are left out.", "A reflectance is a flat surface's at normal incidence, and the colour is that of its mirror reflection in daylight. They and ε are means over polarisations. The film is free-standing and has that mean ε, and the sunlight is AM1.5G. The sphere is far smaller than the wavelength, and a value for a range is a mean over photon energy.", "These are the figures of the magnetic order that is given, and can change much with that order. The plasma energy and colour can be far off if the moments are false.", "The lowest plasmon is taken as the first energy at which ε₁ rises through zero with an ε₂ under 2, or under 5 if that zero is sharp. The strongest peak of energy loss can lie far higher. Over 8 eV ε₁ often grazes zero, so the plasmon can be many eV wide, and another zero could have counted. Its energy hasn't been tested against measurement.", "The remaining notes are on the crystal's structure and ground state.", "r²SCAN puts the magnetic metals Cr, Fe and Co too low in energy beside many of their compounds, so one that has been made can seem unstable, most of all where that element is among its competing phases.", "r²SCAN can give a metal moments that are too large, or that the real one lacks, and can choose the wrong order."], "structure": {"cell": {"a": 3, "c": 6.043}, "sites": [["V", "2g", 0, 0, 0.2554], ["Mo", "1c", 0.5, 0.5, 0], ["Cr", "1d", 0.5, 0.5, 0.5]], "relaxed_in": "r²SCAN", "starting_structure": "a calculated one from the Alexandria database"}, "values": {"unscreened_plasma_energy_of_free_electrons_eV": 5.55, "least_unscreened_plasma_energy_over_polarisations_eV": 4.04, "polarisation_of_plasmon_and_onset": "across c", "lowest_plasmon_eV": 11.06, "interband_onset_eV": null, "reflectance_percent": {"450 nm": 60, "550 nm": 62, "633 nm": 59, "650 nm": 59}, "permittivity_at_633_nm": {"ε1": 7.9, "ε2": 33}, "interband_ε2": {"0.5 eV": 47, "0.75 eV": 41, "1 eV": 38, "1.25 eV": 41, "1.5 eV": 34, "2 eV": 33, "3 eV": 26, "5 eV": 12}, "colour_CIELAB": {"L*": 82, "a*": -2, "b*": 0, "C*": 2}, "sunlight_absorbed_by_an_opaque_piece_percent": 37, "daylight_through_a_10_nm_film_percent": 11, "width_of_hyperbolic_range_eV": 0.0, "absorption_of_a_small_sphere_in_water_um2_per_um3": {"400 to 700 nm": 8.4, "700 to 1350 nm": 3.8}, "mean_interband_ε2_from_800_to_2500_nm": 39}, "ground_state": {"method": "r²SCAN", "program": "dft", "energy_above_hull_meV_per_atom": 43, "magnetic_order": "antiferromagnetic"}, "notes_on_the_results": {"notes": ["The free electrons' plasma energy is 5.55 eV (6.2 across c and 4.0 along c). The plasmon is given for light polarised across c, where the crystal conducts best. That polarisation's ε₁ first rises through zero at 1.03 eV, but with an ε₂ of 34 that is too damped to count as a plasmon. The lowest zero that is sharp, or has little loss, is the plasmon at 11.06 eV.", "For light polarised across c, the ε₂ of the transitions between bands is already over 1 at 0.3 eV, the lowest energy that is looked at, so no onset is given. A clear window, in which it stays under 1 just above the plasmon, is looked for only where the plasmon lies under 5 eV.", "The absorption of a small sphere of it in water has no strong, clear peak between 0.5 and 5 eV, but rises to 29 μm² per μm³ by 5 eV. The sphere's plasmon needs ε₁ near −3.5 and a small ε₂.", "From 1.03 eV to 1.49 eV, ε₁ is negative for one polarisation and positive for another, and that is the widest of several such stretches. But to count as hyperbolic it has to be larger in size than ε₂ in both, and no such range is 0.05 eV wide. Within that stretch it comes nearest at 1.20 eV, where ε is 7.4 + 41i across c and −6.8 + 46i along c."]}, "run_times": {"this_property": ["r²SCAN single point with independent-particle optics (8 atoms, 864 k-points, 432-point k-mesh for the optics, 131 bands, k·p interpolation between the k-points, spin-polarised): 3.9 min on 4 vCPUs (Intel Xeon)."]}}